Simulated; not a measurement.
{"formula": "V2Ga3Al4", "space_group": "C2/m", "property": "plasma frequency and Fermi velocity", "method": {"name": "r²SCAN", "program": "The DFT code and BoltzTraP2 26.3.1", "known_error": "In our tests on 28 metals, its plasma frequencies missed the measured ones by 13% in the median and were mostly too high, most of all in the magnets Fe and FeSn, at 1.7 and 2.6 times the measured."}, "notes": ["BoltzTraP2 interpolated the bands from 1256 irreducible k-points. The sums over the Fermi surface are at 300 K, without spin–orbit coupling. The plasma frequency is Drude's, unscreened. All electrons are taken to have one mean free path λ, which isn't calculated. Correlations that make electrons heavier are left out."], "values": {"plasma_frequency_eV": 2.38, "rms_fermi_velocity_1e5_m_per_s": 3.03, "resistivity_times_mean_free_path_1e-16_ohm_m2": 28.2, "lowest_plasma_frequency_eV": 2.13, "highest_plasma_frequency_eV": 2.78, "resistivity_times_mean_free_path_along_best_axis_1e-16_ohm_m2": 21.4, "resistivity_times_mean_free_path_along_worst_axis_1e-16_ohm_m2": 35.1}, "structure": {"cell": {"a": 9.113, "b": 3.671, "c": 8.473, "beta": 111.37}, "sites": [["V", "4i", 0.3466, 0, 0.7842], ["Ga", "2a", 0, 0, 0], ["Ga", "4i", 0.3219, 0, 0.4448], ["Al", "4i", 0.0093, 0, 0.6731], ["Al", "4i", 0.3262, 0, 0.1116]], "relaxed_in": "r²SCAN", "starting_structure": "a calculated one from the Alexandria database"}, "ground_state": {"method": "r²SCAN", "program": "dft", "energy_above_hull_meV_per_atom": 89, "magnetic_order": "none"}, "notes_on_the_results": {"notes": ["The plasma frequency is 2.78 eV at 18° from c, 2.18 along b and 2.13 at 18° from the normal to the bc plane, with a root mean square of 2.38. On their own k-mesh, these sums have 0.35 states per eV and atom at the Fermi level.", "The resistivity times λ is 21.4 × 10⁻¹⁶ Ω m² at 15° from c, 32.1 along b and 35.1 at 15° from the normal to the bc plane, with a harmonic mean of 28.2."]}, "run_times": {"this_property": ["r²SCAN single point with band energies, 5 runs (9 atoms, 384 k-points): from 7 s (bands at 448 k-points) to 17 s (bands at 1,256 k-points) on 16 vCPUs (AMD EPYC), summing to 48 s.", "BoltzTraP2, band interpolation and Boltzmann transport, 3 runs (9 atoms): from 3 s (6 bands, 184 irreducible k-points) to 8 s (7 bands, 1,256 irreducible k-points) on 4 vCPUs (AMD EPYC), summing to 14 s.", "Together these used 14 vCPU-minutes."]}}